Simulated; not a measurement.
{"material": "amorphous SiO₂/largely crystalline HfO₂ with an oxide layer of 50% Dy and 50% Y", "family": "dipole layers between amorphous silica and largely crystalline hafnia", "design": {"dopant": "Dy", "codopant": "Y", "share": 50}, "added_cations_1e14_per_cm2": {"Dy": 3.63, "Y": 3.63}, "method": "Learned potentials made this structure. NEP89 quenched the two films, and PET-MAD relaxed them, and then, with every mass set to 25 u, melted the middle of the stack at 5000 K, held it at 3200 K for 4.5 ps, cooled it to 1400 K in 9 ps and then to 100 K, and relaxed it. r²SCAN in our DFT code at 500 eV (PAW, Γ point, dipole correction) then relaxed it for up to 12 steps, towards 0.12 eV/Å. Atoms tagged 0 stayed where the potentials put them, and those tagged 2 moved as one body. The undoped stacks' and crystalline oxides' values were calculated beforehand in our DFT code, with the same PAW files. A threshold shift is the vacuum step of a blank, which is the same stack with a layer of HfO₂, less this stack's. The learned potential is poor for open 4f shells, so it melted Y in place of Dy, and only the DFT relaxation tells the two apart. There Dy is trivalent, with its 4f electrons held in the core, so their levels are left out of the gap.", "check_against_measurements": "This method missed its check: for six elements, differences between mean shifts were 0.32 V off, where 0.25 was allowed and predicting no change gives 0.44. That supports a large change's direction, and not its size. The other quantities are unchecked. Measured with Dy alone, in other stacks: about −0.25 V from a 1 nm cap, of which an unknown share reached the interface (Van Elshocht et al., Journal of Vacuum Science and Technology B 27, 209, 2009). Measured with Y alone, in other stacks: −0.14 V for 0.1 nm of its oxide, and −0.22 V for 0.7 nm (Zheng et al., IEEE Transactions on Electron Devices, 2022).", "limits": "There is no silicon channel, gate metal or fixed charge, and the layer was put at the interface by hand. The potentials have no explicit long-range electrostatics. PET-MAD's energies favour large dipoles more than r²SCAN's do, so it probably exaggerates differences between layers. The slab's free faces can set its gap. The melt's height is fixed by an assumed volume for each oxide, which the added thickness mostly repeats.", "note": "This is one small glass. Its step scatters from glass to glass by 0.6 to 1.2 V, depending on the layer, so only the mean of many is a prediction. A state's shares are as our DFT code divides it among the atoms, and another division would give other shares.", "caution": "Some of these results are doubtful; see the notes after them.", "zero_of_the_shifts": "The blank only adds HfO₂ to HfO₂, which should shift nothing, yet its vacuum step lies 0.26 ± 0.05 V from that of the stack with no layer, for an unknown cause. So the zero of these shifts is unsure by about that much, and those from the blank were mostly more negative than the measured ones.", "threshold_shift_of_all_cells_V": {"mean": -0.301, "standard_error": 0.07, "cells": 128, "mean_from_the_stack_with_no_layer": -0.036}, "r2SCAN": {"vacuum_step_hafnia_less_silica_eV": -0.364, "slab_gap_eV": 4.361, "highest_filled_state_shares": {"Si": 0.0, "O": 0.95, "Hf": 0.04, "Dy": 0.01, "Y": 0.0}, "lowest_empty_state_shares": {"Si": 0.17, "O": 0.68, "Hf": 0.06, "Dy": 0.04, "Y": 0.04}, "threshold_shift_V": -0.597, "largest_force_left_eV_per_angstrom": 1.395, "dopants": {"Dy": {"effective_coordination_number": 5.66, "oxygen_bond_angstrom": 2.263, "share_of_its_oxygens_on_Si": 0.25, "share_of_its_oxygens_on_Hf": 0.85}, "Y": {"effective_coordination_number": 5.55, "oxygen_bond_angstrom": 2.267, "share_of_its_oxygens_on_Si": 0.53, "share_of_its_oxygens_on_Hf": 0.53}}, "Si_O_Si_bridges": 42, "oxygens_on_one_Si": 12, "O_O_bonds": 0}, "structure_from_the_learned_potentials": {"cell_angstrom": [10.5, 10.5, 29.0], "elements": "Si O Si O O Si Si O Si O O O O Si O Si O O O O Si O Si O O Si Si Si O O O O Si O O Si O O O Si O O O Si O Si O O O O O O O Si Si O O O O O O O Si Si Si O Si O O Si O O Hf Hf Hf Hf Hf O O O Hf Hf O Hf Hf O O O O O O Hf O O O O O O Hf Hf O Hf O O O O O O Hf O O O Hf O Hf O Hf Hf O O O O O Hf O Hf O O O O O Hf Hf O Hf Hf O O O O O O O O O O Dy Dy Dy O O Y O O O O Y O Y O O Y O Dy", "tags": "11110010100100000000010111100001010100101010001010110011000111111111001122212222211122112112121211111212111212122212112122121212122112212111212211111111111111111111", "positions_angstrom": [[7.637, 4.976, 9.056], [5.462, 3.928, 12.456], [2.171, 1.116, 13.842], [0.084, 8.367, 10.051], [0.617, 8.298, 5.801], [5.634, 7.336, 8.481], [6.973, 3.893, 11.922], [6.863, 6.361, 8.931], [10.387, 8.212, 11.675], [8.092, 10.269, 7.877], [0.619, 5.64, 5.936], [5.172, 8.189, 9.761], [3.835, 1.949, 5.31], [0.667, 4.243, 6.766], [4.625, 6.351, 7.655], [8.202, 0.136, 6.282], [4.425, 3.103, 7.552], [7.179, 9.641, 5.47], [0.771, 4.534, 8.365], [8.822, 2.155, 8.511], [4.677, 1.736, 8.39], [7.063, 4.123, 10.299], [8.435, 2.931, 7.144], [2.619, 8.762, 9.364], [10.175, 5.256, 14.044], [2.18, 6.49, 11.714], [4.054, 0.994, 11.296], [1.352, 7.004, 6.396], [7.817, 1.752, 6.16], [5.42, 7.312, 5.309], [9.778, 3.491, 6.444], [1.358, 7.769, 12.344], [3.579, 0.453, 5.953], [5.574, 1.153, 11.708], [2.006, 3.444, 6.334], [3.78, 8.558, 10.444], [9.753, 10.49, 5.802], [1.272, 7.04, 8.03], [3.582, 7.262, 11.409], [5.799, 8.831, 5.875], [3.766, 9.892, 11.346], [2.869, 7.014, 5.848], [3.036, 1.654, 12.45], [7.788, 0.97, 8.925], [6.238, 1.427, 8.714], [0.658, 9.84, 6.298], [9.18, 5.453, 9.27], [2.009, 0.063, 5.744], [10.24, 4.45, 11.34], [0.725, 9.852, 7.907], [7.89, 0.534, 10.465], [9.494, 6.896, 11.983], [3.978, 0.544, 7.531], [3.627, 3.347, 6.156], [0.038, 9.514, 16.704], [7.47, 10.479, 13.073], [5.976, 8.555, 7.468], [4.214, 4.76, 5.557], [7.401, 4.099, 7.667], [2.526, 5.611, 12.997], [9.999, 9.547, 12.363], [3.87, 1.702, 9.842], [9.503, 5.355, 12.568], [0.158, 5.043, 9.825], [7.179, 0.96, 11.884], [7.924, 4.981, 12.66], [1.12, 8.512, 8.83], [10.303, 8.556, 15.449], [4.566, 9.791, 5.392], [4.319, 6.324, 6.052], [2.71, 2.233, 14.941], [1.47, 5.913, 10.389], [6.904, 4.263, 22.159], [9.492, 2.51, 23.258], [4.241, 9.512, 23.25], [2.589, 4.249, 18.114], [9.494, 9.509, 23.255], [8.345, 0.763, 23.683], [5.495, 6.01, 21.675], [2.773, 6.012, 21.87], [1.658, 4.263, 22.162], [5.167, 5.982, 19.638], [6.558, 0.783, 20.058], [0.146, 2.454, 19.492], [9.491, 6.008, 23.257], [5.535, 4.265, 23.634], [9.388, 9.213, 17.847], [1.434, 4.191, 19.907], [0.285, 7.764, 23.624], [4.082, 4.281, 19.691], [6.708, 9.515, 18.1], [1.658, 7.763, 22.154], [1.372, 0.713, 20.062], [8.343, 4.263, 23.686], [4.115, 7.737, 19.7], [0.284, 4.258, 23.632], [4.974, 7.829, 15.116], [9.46, 0.788, 19.513], [2.746, 7.728, 18.108], [5.278, 9.571, 19.558], [1.366, 9.463, 17.715], [6.907, 7.757, 22.156], [9.406, 4.242, 19.697], [2.77, 2.514, 21.874], [6.7, 2.516, 17.986], [2.57, 10.13, 14.282], [7.132, 7.641, 16.404], [0.246, 2.505, 21.676], [5.306, 2.494, 19.53], [8.025, 6.008, 21.864], [6.66, 7.796, 20.026], [5.492, 2.52, 21.674], [6.908, 0.762, 22.156], [2.77, 9.513, 21.862], [0.158, 9.561, 19.64], [5.534, 0.764, 23.623], [7.93, 4.267, 18.209], [7.898, 7.71, 18.364], [8.344, 7.755, 23.683], [9.402, 7.722, 19.82], [8.02, 2.514, 21.869], [3.094, 7.766, 23.681], [7.601, 0.028, 15.794], [4.241, 2.514, 23.26], [1.487, 7.935, 19.93], [1.655, 0.762, 22.156], [4.181, 9.182, 17.598], [3.094, 0.761, 23.682], [1.422, 6.099, 18.185], [0.243, 9.514, 21.67], [5.535, 7.763, 23.627], [5.956, 9.42, 16.132], [5.702, 6.108, 16.25], [3.094, 4.266, 23.691], [4.243, 6.013, 23.26], [10.474, 5.991, 19.585], [5.494, 9.508, 21.667], [6.609, 6.022, 18.228], [7.053, 4.523, 16.295], [6.666, 4.203, 19.973], [0.25, 6.008, 21.677], [1.517, 2.405, 17.915], [0.284, 0.757, 23.63], [8.017, 9.51, 21.874], [9.345, 2.845, 17.544], [4.15, 0.771, 19.304], [8.149, 0.81, 17.807], [5.624, 2.796, 16.028], [2.997, 8.047, 14.221], [7.694, 2.466, 12.26], [9.224, 6.05, 17.784], [3.638, 3.887, 13.515], [10.312, 0.555, 16.292], [4.945, 0.688, 16.031], [1.563, 4.468, 16.279], [4.119, 2.868, 17.61], [0.479, 2.688, 15.861], [4.683, 4.655, 15.213], [0.321, 6.25, 15.959], [4.085, 6.039, 17.679], [2.2, 7.433, 16.064], [9.297, 10.361, 14.15], [0.57, 1.425, 13.862], [3.17, 0.763, 17.347]]}, "structure_after_r2SCAN": {"cell_angstrom": [10.5, 10.5, 29.0], "elements": "Si O Si O O Si Si O Si O O O O Si O Si O O O O Si O Si O O Si Si Si O O O O Si O O Si O O O Si O O O Si O Si O O O O O O O Si Si O O O O O O O Si Si Si O Si O O Si O O Hf Hf Hf Hf Hf O O O Hf Hf O Hf Hf O O O O O O Hf O O O O O O Hf Hf O Hf O O O O O O Hf O O O Hf O Hf O Hf Hf O O O O O Hf O Hf O O O O O Hf Hf O Hf Hf O O O O O O O O O O Dy Dy Dy O O Y O O O O Y O Y O O Y O Dy", "tags": "11110010100100000000010111100001010100101010001010110011000111111111001122212222211122112112121211111212111212122212112122121212122112212111212211111111111111111111", "positions_angstrom": [[7.629, 4.959, 9.079], [5.734, 3.696, 12.774], [2.213, 1.484, 13.505], [-0.012, 8.329, 9.999], [0.617, 8.298, 5.801], [5.634, 7.336, 8.481], [7.122, 3.752, 11.962], [6.863, 6.361, 8.931], [10.305, 8.219, 11.635], [8.092, 10.269, 7.877], [0.619, 5.64, 5.936], [5.149, 8.223, 9.73], [3.835, 1.949, 5.31], [0.667, 4.243, 6.766], [4.625, 6.351, 7.655], [8.202, 0.136, 6.282], [4.425, 3.103, 7.552], [7.179, 9.641, 5.47], [0.771, 4.534, 8.365], [8.822, 2.155, 8.511], [4.677, 1.736, 8.39], [7.035, 4.13, 10.348], [8.435, 2.931, 7.144], [2.558, 8.812, 9.361], [10.443, 5.004, 13.984], [2.127, 6.628, 11.651], [4.1, 1.105, 11.221], [1.352, 7.004, 6.396], [7.817, 1.752, 6.16], [5.42, 7.312, 5.309], [9.778, 3.491, 6.444], [1.337, 7.944, 12.24], [3.579, 0.453, 5.953], [5.637, 1.158, 11.566], [2.006, 3.444, 6.334], [3.761, 8.65, 10.378], [9.753, 10.49, 5.802], [1.272, 7.04, 8.03], [3.562, 7.4, 11.4], [5.799, 8.831, 5.875], [3.785, 9.978, 11.308], [2.869, 7.014, 5.848], [3.153, 1.934, 12.214], [7.788, 0.97, 8.925], [6.238, 1.427, 8.714], [0.658, 9.84, 6.298], [9.167, 5.446, 9.285], [2.009, 0.063, 5.744], [10.34, 4.383, 11.264], [0.725, 9.852, 7.907], [7.884, 0.401, 10.431], [9.609, 6.801, 12.066], [3.978, 0.544, 7.531], [3.627, 3.347, 6.156], [0.576, 10.159, 16.122], [7.332, 10.402, 13.127], [5.976, 8.555, 7.468], [4.214, 4.76, 5.557], [7.401, 4.099, 7.667], [2.434, 5.666, 12.838], [9.75, 9.539, 12.218], [3.852, 1.745, 9.772], [9.688, 5.226, 12.561], [0.174, 5.068, 9.797], [7.18, 0.84, 11.844], [8.137, 4.783, 12.693], [1.062, 8.503, 8.825], [10.723, 9.118, 14.97], [4.566, 9.791, 5.392], [4.319, 6.324, 6.052], [2.728, 2.518, 14.67], [1.42, 6.043, 10.33], [7.53, 4.943, 21.483], [10.118, 3.19, 22.581], [4.868, 10.192, 22.574], [3.188, 4.875, 17.46], [10.12, 10.19, 22.579], [8.971, 1.443, 23.007], [6.121, 6.691, 20.998], [3.4, 6.692, 21.194], [2.284, 4.943, 21.485], [5.768, 6.674, 18.977], [7.195, 1.449, 19.349], [0.713, 3.164, 18.867], [10.117, 6.689, 22.58], [6.162, 4.946, 22.958], [9.896, 9.984, 17.267], [2.057, 4.879, 19.277], [0.911, 8.445, 22.947], [4.695, 4.933, 18.996], [7.201, 10.186, 17.346], [2.284, 8.443, 21.477], [2.017, 1.363, 19.374], [8.97, 4.943, 23.009], [4.708, 8.429, 19.069], [0.911, 4.938, 22.955], [5.45, 8.457, 14.537], [10.081, 1.475, 18.983], [3.332, 8.381, 17.465], [5.835, 10.23, 18.853], [1.9, 10.085, 17.091], [7.533, 8.438, 21.479], [10.005, 4.962, 19.075], [3.397, 3.195, 21.197], [7.236, 3.254, 17.367], [2.609, 10.516, 13.954], [7.735, 8.398, 15.675], [0.873, 3.185, 20.999], [5.848, 3.173, 18.851], [8.652, 6.689, 21.187], [7.263, 8.505, 19.336], [6.118, 3.201, 20.998], [7.534, 1.443, 21.479], [3.397, 10.194, 21.186], [0.752, 10.264, 19.001], [6.16, 1.444, 22.946], [8.503, 4.983, 17.602], [8.478, 8.421, 17.662], [8.971, 8.436, 23.007], [9.985, 8.401, 19.138], [8.646, 3.194, 21.192], [3.721, 8.446, 23.004], [8.009, 1.201, 15.26], [4.868, 3.194, 22.584], [2.074, 8.547, 19.26], [2.282, 1.442, 21.48], [4.661, 9.876, 16.944], [3.72, 1.441, 23.005], [1.969, 6.695, 17.464], [0.87, 10.194, 20.994], [6.161, 8.443, 22.95], [6.487, 10.178, 15.291], [6.311, 6.796, 15.634], [3.72, 4.946, 23.014], [4.869, 6.693, 22.583], [11.076, 6.696, 18.928], [6.12, 10.188, 20.991], [7.194, 6.745, 17.553], [7.696, 5.21, 15.673], [7.262, 4.944, 19.319], [0.876, 6.688, 21.0], [2.025, 3.128, 17.298], [0.911, 1.438, 22.953], [8.644, 10.19, 21.197], [9.859, 3.462, 17.055], [4.759, 1.467, 18.63], [8.574, 1.48, 17.439], [6.431, 3.367, 15.299], [3.524, 8.654, 13.662], [7.892, 2.291, 12.168], [9.803, 6.726, 17.121], [3.771, 4.304, 13.746], [10.838, 1.18, 15.672], [5.342, 1.344, 15.23], [2.297, 5.014, 15.537], [4.676, 3.503, 16.85], [0.735, 3.4, 15.265], [5.239, 5.336, 14.796], [0.928, 6.798, 15.363], [4.663, 6.75, 17.081], [2.725, 8.011, 15.448], [9.562, 10.928, 13.798], [0.671, 1.884, 13.251], [3.65, 1.454, 16.673]]}, "notes_on_the_results": {"known_limit": "Where our DFT code holds a lanthanide's 4f shell in the core, it uses pslibrary's PAW files with an added f projector. That projector was set by agreement with VASP, so a repeat in VASP isn't wholly independent. "}, "run_times": ["melt and quench of 2 cells with the learned potential PET-MAD, 64 runs (164 atoms): 2,441 to 5,552 s each on 4 vCPUs (AMD EPYC, Intel Xeon).", "r²SCAN relaxation in our DFT code, 128 runs (164 atoms): 108 to 2,228 s each on 16 vCPUs (AMD EPYC, Intel Xeon).", "HSE06 single point in our DFT code, 4 runs (164 atoms): 458 to 1,429 s each on 16 vCPUs (AMD EPYC, Intel Xeon)."]}